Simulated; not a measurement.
{"material": "amorphous Hf₅₂Sr₃₉Y₉ oxynitride with 7% N", "nominal_atomic_percent": {"Hf": 20.7, "N": 4.21, "O": 55.98, "Sr": 15.53, "Y": 3.58}, "how_its_cells_were_made": "The learned potential PET-MAD-S 1.6 cooled 6 melts of about 101 atoms (starting temperature 4400 to 4500 K) at 98 to 99 K/ps, with its pressure corrected to DFT's, to 45% of their starting temperature, and then to 300 K in a few ps. VASP, in r²SCAN+rVV10 without spin, then relaxed each glass's atoms and volume at 0 K. Springs kept the hot anions from pairing. So fast a quench leaves more disorder than a real glass has, and the composition may really crystallise or unmix.", "cells": 6, "density": {"method": "The volume that VASP's r²SCAN+rVV10 gave after the learned potential's quench.", "known_error": "It was 4% from the measured density (root mean square) in 45 oxide glasses and dense films.", "g_per_cm3": 7.02}, "thermal_conductivity": {"method": "Calculated by the harmonic theory of Allen and Feldman, in r²SCAN+rVV10 without spin, by our plane-wave PAW DFT code. That relaxed each cell's atoms again at its volume, to 0.003 eV/Å, and found its force constants by perturbation theory, at 500 eV and Γ. They were interpolated to 4×4×4 wavevectors, with the long-ranged forces of the Born charges. A mode's diffusivity sums its couplings to the others by the heat flux, and we gave that sum's delta function a Gaussian's standard deviation of 0.91 to 0.95 meV, which is four spacings of the lower half of the modes. The modes have Bose–Einstein statistics, and the structure is frozen at every temperature. Anharmonicity, the long free paths of sound waves, any electrons' heat and a film's interfaces are left out.", "known_error": "It usually reads low, and it failed its check on films. For about 55 bulk oxide glasses at room temperature, it gave a median 0.8 of the measured value, and 0.65 to 1.1 for eight in ten. About a quarter of those were measured as diffusivities, which we multiplied by our own heat capacities. For 19 oxide and nitride films the median was 0.8 too, but that range was 0.5 to 1.6, and it predicted the changes between one laboratory's films no better than assuming none. In–Zn and In–Ga–Zn oxides read 0.45 to 0.75, and no oxide of Hf or Zr could be checked. Other temperatures are nearly unchecked, and the cold values can be much lower still, as Si₃N₄'s was at 100 K.", "numerical_tests": "In tests on three to fourteen oxide cells each, other k-points, a higher cutoff or HSE06 moved the value at 300 K by under 2%. Twice the atoms moved Al₂O₃'s by 2%, and SiO₂'s by −1 ± 8%. VASP's force constants, with our own sum, agreed within 3% in two cells.", "at_300_k_w_per_m_k": 0.688, "its_standard_error_over_the_cells": 0.006, "by_cell_at_300_k_w_per_m_k": {"1": 0.689, "2": 0.693, "3": 0.701, "4": 0.667, "5": 0.672, "6": 0.705}, "thermal_diffusivity_at_300_k_mm2_per_s": 0.311, "by_temperature_w_per_m_k": {"100 K": 0.386, "150 K": 0.505, "200 K": 0.589, "250 K": 0.648, "300 K": 0.688, "400 K": 0.736, "500 K": 0.763, "600 K": 0.778}}, "minimum_thermal_conductivity": {"method": "Cahill and Pohl's formula, for comparison, with the speeds of sound from Voigt's averages of VASP's r²SCAN+rVV10 elastic constants. For those a learned potential proposed how the ions follow a strain.", "known_error": "For about 75 oxides and nitrides, the value at 300 K was a median 1.0 times the measured one, and 0.7 to 1.6 for eight in ten. Such cells' Young's moduli average about a fifth under the measured ones, so the speeds are probably a tenth low.", "longitudinal_and_transverse_speeds_km_per_s": [4.48, 2.33], "at_300_k_w_per_m_k": 0.77, "at_high_temperature_w_per_m_k": 0.84}, "thermodynamics": {"method": "Our harmonic sums over the same r²SCAN+rVV10 modes of our DFT code, at constant volume.", "known_error": "They weren't checked against measurements. They leave out anharmonicity, expansion, the glass transition and the configurational entropy.", "heat_capacity_j_per_g_k": {"100 K": 0.15, "150 K": 0.213, "200 K": 0.259, "250 K": 0.292, "300 K": 0.315, "400 K": 0.344, "500 K": 0.36, "600 K": 0.37}, "vibrational_entropy_at_300_k_j_per_k_and_mole_of_atoms": 23.3, "zero_point_energy_mev_per_atom": 59.1}, "vibrations": {"method": "Our sums over the same harmonic r²SCAN+rVV10 modes and Allen–Feldman diffusivities of our DFT code, with the cells pooled. A participation ratio is 1 where all atoms share a mode's energy equally.", "known_error": "They weren't checked against measurements. In four cells of various glasses, VASP's wavenumbers agreed within about 5 cm⁻¹ (root mean square). So small a cell describes the lowest band poorly, and overstates a localised mode's participation ratio.", "columns": ["per cent of the modes", "their mean diffusivity in mm²/s", "per cent of the conductivity at 300 K", "their mean participation ratio at Γ", "per cent of the infrared intensity at Γ, by the Born charges of every cell"], "by_wavenumber_per_cm": {"0 to 50": [2.7, 0.707, 7.6, 0.22, 0.2], "50 to 100": [10.5, 0.447, 18.7, 0.27, 1.2], "100 to 150": [12.9, 0.37, 18.6, 0.29, 2.3], "150 to 200": [10.4, 0.298, 11.7, 0.32, 4.2], "200 to 250": [8.9, 0.206, 6.7, 0.34, 5.5], "250 to 300": [7.3, 0.217, 5.5, 0.3, 11.1], "300 to 350": [6.9, 0.271, 6.2, 0.29, 18.0], "350 to 400": [7.0, 0.289, 6.3, 0.29, 14.0], "400 to 450": [6.6, 0.274, 5.2, 0.28, 11.6], "450 to 500": [5.9, 0.252, 4.0, 0.24, 8.8], "500 to 550": [5.6, 0.262, 3.6, 0.23, 8.5], "550 to 600": [5.0, 0.25, 2.8, 0.21, 6.3], "600 to 650": [3.0, 0.253, 1.5, 0.19, 3.8], "650 to 700": [2.8, 0.208, 1.1, 0.19, 1.7], "700 to 750": [2.8, 0.129, 0.6, 0.13, 1.6], "750 to 800": [1.2, 0.044, 0.1, 0.06, 0.6], "800 to 850": [0.4, 0.028, 0.0, 0.02, 0.5], "850 to 900": [0.1, 0.023, 0.0, 0.02, 0.1]}}, "dielectric_response": {"method": "Perturbation theory in r²SCAN+rVV10 by our DFT code, on a shifted 2×2×2 mesh, with the ions' part from the harmonic modes at Γ. One soft mode can dominate that part in a cell, so these are medians over every cell.", "known_error": "These weren't themselves checked against measurements. In 356 oxide cells both constants were a median 2% above those of a method in VASP, whose static constant erred by about 25% against measured oxides. That one was 1.6 to 1.8 times too high for five of nine films with much La or Zr, and only 0.4 to 0.6 of the four highest measured constants, those of Nb₂O₅, SrTa₂O₆, LaLuO₃ and a bismuth borate.", "electronic_dielectric_constant": 3.91, "static_dielectric_constant": 16.3, "mean_born_charges_e": {"Hf": 4.46, "N": -2.84, "O": -2.38, "Sr": 2.54, "Y": 3.65}}, "run_times": ["r²SCAN+rVV10 relaxation, perturbation theory with a field and Allen–Feldman sums in our DFT code, 6 runs (98 to 103 atoms): 807 to 1,072 s each on 16 vCPUs (AMD EPYC)."]}